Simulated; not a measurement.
{"formula": "La3CdAlS7", "space_group": "P6_3", "property": "spin–orbit splittings at the band edges", "method": {"name": "r²SCAN with spin–orbit coupling", "program": "dft", "known_error": "In our tests on 11 semiconductors with no atom heavier than tellurium, r²SCAN's split-off energies were typically 5% under the measured ones (in Carrier and Wei, arXiv:cond-mat/0403409), while its gaps are usually too narrow, and its spin splittings have had only one test against measurement (Sakano et al., arXiv:1205.3005)."}, "notes": ["The bands, and so the gap, were made self-consistent with spin–orbit coupling, with no atom moved.", "Coordinates of k are in the reciprocal axes of the conventional cell.", "The remaining notes are on the crystal's structure and ground state.", "The gap in r²SCAN is typically 20 to 30% too narrow, by our tests."], "structure": {"cell": {"a": 10.26, "c": 6.2}, "sites": [["La", "6c", 0.1405, 0.3775, 0], ["Cd", "2a", 0, 0, 0.2839], ["Al", "2b", "1/3", "2/3", 0.4206], ["S", "2b", "1/3", "2/3", 0.7811], ["S", "6c", 0.095, 0.2481, 0.5484], ["S", "6c", 0.1037, 0.5825, 0.273]], "relaxed_in": "r²SCAN", "starting_structure": "a calculated one from the Materials Project"}, "values": {"r²SCAN_gap_without_the_coupling_eV": 2.76, "r²SCAN_gap_with_the_coupling_eV": 2.75, "valence_top_at": "near k = (0, 0, 0.12)", "conduction_bottom_at": "K", "valence_spin_splitting_meV": 80, "valence_spin_splitting_coefficient_α_eV_Å": 0.45, "conduction_spin_splitting_meV": 0}, "ground_state": {"method": "r²SCAN", "program": "dft", "energy_above_hull_meV_per_atom": 10, "magnetic_order": "none"}, "notes_on_the_results": {"notes": ["Without the coupling, neither edge is a threefold level that lies clear of the other bands, so no split-off energy is given.", "Spins at the valence edge: the band's two branches lie 80 meV apart. The edge lies 0.127 Å⁻¹ from Γ, where time reversal makes them meet, and 29 meV higher than the band there. Near Γ they part by 2αk, with a linear coefficient α of 0.45 eV Å along [0 0 1] and next to nothing across it. The spins keep mostly to one axis, along [0 0 1]. Their component along it makes up 100% of their squared length, with each direction of k weighted by its splitting squared. Rashba's pattern makes up 0% of the spins' squared length, with the same weights.", "Spins at the conduction edge: the band's two branches lie within 1 meV of each other. The edge is a valley away from the k-points at which time reversal makes them meet, so it has no linear coefficient. Of such points the band comes nearest to the edge at M, 92 meV higher, near which its branches part by 2αk, with α of 0.08 eV Å roughly along [1 0 0], under 0.05 roughly along [1 3 0], and next to nothing at right angles to both."]}, "run_times": {"this_property": ["r²SCAN+SOC single point with band energies (24 atoms, 36 k-points, with a search for the band edges over many further k-points): 2.6 min on 16 vCPUs (AMD EPYC)."]}}